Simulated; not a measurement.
{"formula": "C12H16AuS8", "space_group": "P1", "property": "electric field gradients and quadrupole couplings", "method": {"name": "r²SCAN+rVV10", "program": "dft", "known_error": "These runs use's own PAW data, which differ from the ground state's."}, "notes": ["The gradients are for atoms at rest. Vzz is the tensor's principal value of largest size. A coupling is the size of eQVzz/h, for the isotope's tabulated quadrupole moment Q (Stone, IAEA, INDC(NDS)-0833, 2021). A site's number counts its element's sites in the structure's order.", "Spin–orbit coupling is left out, which can move the gradients at and beside Au. In our tests it moved some heavy elements' by next to nothing, and Bi's in Bi₂Se₃ by over half.", "Our tests had no ²H. Where water or a CH₃, NH₃ or NH₄ group turns, a measured coupling is an average, and can be far smaller."], "caution": "Some of these results are doubtful; see the notes after them.", "structure": {"cell": {"a": 6.847, "b": 7.673, "c": 9.256, "alpha": 71.81, "beta": 74.62, "gamma": 74.18}, "sites": [["Au", "1a", -0.0011, -0.001, -0.0007], ["C", "1a", 0.0761, 0.1768, 0.6335], ["C", "1a", 0.1697, 0.443, 0.1676], ["C", "1a", 0.2116, 0.3867, 0.3316], ["C", "1a", 0.2622, 0.1677, 0.6676], ["C", "1a", 0.4251, 0.2645, 0.3456], ["C", "1a", 0.4229, 0.5751, 0.7573], ["C", "1a", 0.5991, 0.3499, 0.2287], ["C", "1a", 0.6164, 0.6153, 0.6364], ["C", "1a", 0.7381, 0.823, 0.3293], ["C", "1a", 0.7345, 0.7218, 0.6852], ["C", "1a", 0.8007, 0.6147, 0.8397], ["C", "1a", 0.9161, 0.8311, 0.3662], ["H", "1a", 0.0076, 0.512, 0.1664], ["H", "1a", 0.1919, 0.5114, 0.3715], ["H", "1a", 0.2053, 0.3214, 0.1204], ["H", "1a", 0.2636, 0.5433, 0.0925], ["H", "1a", 0.3314, 0.7023, 0.7912], ["H", "1a", 0.3264, 0.5201, 0.7127], ["H", "1a", 0.4306, 0.1264, 0.3326], ["H", "1a", 0.4678, 0.4687, 0.8593], ["H", "1a", 0.5898, 0.3518, 0.1124], ["H", "1a", 0.5895, 0.4926, 0.2335], ["H", "1a", 0.6399, 0.86, 0.6924], ["H", "1a", 0.6666, 0.6223, 0.9342], ["H", "1a", 0.7499, 0.2647, 0.2504], ["H", "1a", 0.7168, 0.4844, 0.615], ["H", "1a", 0.9124, 0.6776, 0.8604], ["H", "1a", 0.8701, 0.4678, 0.842], ["S", "1a", 0.0109, 0.2597, 0.4515], ["S", "1a", 0.1216, 0.9111, 0.227], ["S", "1a", 0.3051, 0.0902, 0.8571], ["S", "1a", 0.482, 0.2301, 0.5358], ["S", "1a", 0.5229, 0.7474, 0.4579], ["S", "1a", 0.6977, 0.8971, 0.1393], ["S", "1a", 0.8706, 0.0986, 0.7734], ["S", "1a", 0.9757, 0.7597, 0.5499]], "relaxed_in": "r²SCAN+rVV10", "starting_structure": "a measured one from the Crystallography Open Database"}, "values": {"sites": {"Au": {"Vzz_1e21_V_per_m2": 18.6, "asymmetry": 0.52, "Vzz_axis": "at 89° to its shortest bond (to S)", "isotope": "197Au", "quadrupole_coupling_size_MHz": 246, "highest_NQR_line_MHz": 128}, "C1": {"Vzz_1e21_V_per_m2": 1.12, "asymmetry": 0.96}, "C2": {"Vzz_1e21_V_per_m2": 1.16, "asymmetry": 0.04}, "C3": {"Vzz_1e21_V_per_m2": 2.65, "asymmetry": 0.47}, "C4": {"Vzz_1e21_V_per_m2": -1.22, "asymmetry": 0.76}, "C5": {"Vzz_1e21_V_per_m2": 2.75, "asymmetry": 0.44}, "C6": {"Vzz_1e21_V_per_m2": 1.17, "asymmetry": 0.19}, "C7": {"Vzz_1e21_V_per_m2": 1.14, "asymmetry": 0.08}, "C8": {"Vzz_1e21_V_per_m2": 2.7, "asymmetry": 0.47}, "C9": {"Vzz_1e21_V_per_m2": -1.15, "asymmetry": 0.88}, "C10": {"Vzz_1e21_V_per_m2": 2.69, "asymmetry": 0.48}, "C11": {"Vzz_1e21_V_per_m2": 1.17, "asymmetry": 0.06}, "C12": {"Vzz_1e21_V_per_m2": -1.13, "asymmetry": 0.93}, "H1": {"Vzz_1e21_V_per_m2": 2.64, "asymmetry": 0.04, "isotope": "2H", "quadrupole_coupling_size_MHz": 0.183, "highest_NQR_line_MHz": 0.139}, "H2": {"Vzz_1e21_V_per_m2": 2.54, "asymmetry": 0.01, "isotope": "2H", "quadrupole_coupling_size_MHz": 0.176, "highest_NQR_line_MHz": 0.132}, "H3": {"Vzz_1e21_V_per_m2": 2.64, "asymmetry": 0.03, "isotope": "2H", "quadrupole_coupling_size_MHz": 0.182, "highest_NQR_line_MHz": 0.138}, "H4": {"Vzz_1e21_V_per_m2": 2.71, "asymmetry": 0.03, "isotope": "2H", "quadrupole_coupling_size_MHz": 0.187, "highest_NQR_line_MHz": 0.142}, "H5": {"Vzz_1e21_V_per_m2": 2.63, "asymmetry": 0.04, "isotope": "2H", "quadrupole_coupling_size_MHz": 0.182, "highest_NQR_line_MHz": 0.138}, "H6": {"Vzz_1e21_V_per_m2": 2.66, "asymmetry": 0.03, "isotope": "2H", "quadrupole_coupling_size_MHz": 0.184, "highest_NQR_line_MHz": 0.139}, "H7": {"Vzz_1e21_V_per_m2": 2.54, "asymmetry": 0.02, "isotope": "2H", "quadrupole_coupling_size_MHz": 0.176, "highest_NQR_line_MHz": 0.133}, "H8": {"Vzz_1e21_V_per_m2": 2.71, "asymmetry": 0.03, "isotope": "2H", "quadrupole_coupling_size_MHz": 0.188, "highest_NQR_line_MHz": 0.142}, "H9": {"Vzz_1e21_V_per_m2": 2.71, "asymmetry": 0.03, "isotope": "2H", "quadrupole_coupling_size_MHz": 0.187, "highest_NQR_line_MHz": 0.142}, "H10": {"Vzz_1e21_V_per_m2": 2.61, "asymmetry": 0.03, "isotope": "2H", "quadrupole_coupling_size_MHz": 0.181, "highest_NQR_line_MHz": 0.137}, "H11": {"Vzz_1e21_V_per_m2": 2.52, "asymmetry": 0.02, "isotope": "2H", "quadrupole_coupling_size_MHz": 0.174, "highest_NQR_line_MHz": 0.131}, "H12": {"Vzz_1e21_V_per_m2": 2.71, "asymmetry": 0.03, "isotope": "2H", "quadrupole_coupling_size_MHz": 0.187, "highest_NQR_line_MHz": 0.142}, "H13": {"Vzz_1e21_V_per_m2": 2.65, "asymmetry": 0.03, "isotope": "2H", "quadrupole_coupling_size_MHz": 0.183, "highest_NQR_line_MHz": 0.139}, "H14": {"Vzz_1e21_V_per_m2": 2.52, "asymmetry": 0.02, "isotope": "2H", "quadrupole_coupling_size_MHz": 0.174, "highest_NQR_line_MHz": 0.131}, "H15": {"Vzz_1e21_V_per_m2": 2.67, "asymmetry": 0.04, "isotope": "2H", "quadrupole_coupling_size_MHz": 0.184, "highest_NQR_line_MHz": 0.14}, "H16": {"Vzz_1e21_V_per_m2": 2.64, "asymmetry": 0.04, "isotope": "2H", "quadrupole_coupling_size_MHz": 0.182, "highest_NQR_line_MHz": 0.138}, "S1": {"Vzz_1e21_V_per_m2": -21.2, "asymmetry": 0.89, "isotope": "33S", "quadrupole_coupling_size_MHz": 35.6, "highest_NQR_line_MHz": 20.0}, "S2": {"Vzz_1e21_V_per_m2": 17.4, "asymmetry": 0.88, "isotope": "33S", "quadrupole_coupling_size_MHz": 29.1, "highest_NQR_line_MHz": 16.3}, "S3": {"Vzz_1e21_V_per_m2": 17.7, "asymmetry": 0.91, "isotope": "33S", "quadrupole_coupling_size_MHz": 29.8, "highest_NQR_line_MHz": 16.8}, "S4": {"Vzz_1e21_V_per_m2": -21.7, "asymmetry": 0.88, "isotope": "33S", "quadrupole_coupling_size_MHz": 36.4, "highest_NQR_line_MHz": 20.4}, "S5": {"Vzz_1e21_V_per_m2": -21.7, "asymmetry": 0.87, "isotope": "33S", "quadrupole_coupling_size_MHz": 36.5, "highest_NQR_line_MHz": 20.4}, "S6": {"Vzz_1e21_V_per_m2": 17.7, "asymmetry": 0.93, "isotope": "33S", "quadrupole_coupling_size_MHz": 29.7, "highest_NQR_line_MHz": 16.9}, "S7": {"Vzz_1e21_V_per_m2": 17.3, "asymmetry": 0.87, "isotope": "33S", "quadrupole_coupling_size_MHz": 29.0, "highest_NQR_line_MHz": 16.2}, "S8": {"Vzz_1e21_V_per_m2": -21.3, "asymmetry": 0.9, "isotope": "33S", "quadrupole_coupling_size_MHz": 35.7, "highest_NQR_line_MHz": 20.1}}}, "ground_state": {"method": "r²SCAN+rVV10", "program": "dft", "energy_above_hull_meV_per_atom": 115, "magnetic_order": "none"}, "notes_on_the_results": {"notes": ["By Löwdin's projections in the DFT code, Au's d orbitals hold 9.33 electrons, and dxy + dx²−y² − (dxz + dyz)/2 − dz² is −0.47, with z along the axis of Vzz. These counts move charge from anions to cations, so they compare only between sites with like neighbours, and to about 0.03 electron. A positive imbalance makes Vzz more positive, but uneven p orbitals, which aren't counted, often outweigh it.", "The gradient at Au is less sure than the known error says. Those of linear gold(I) were 11 to 38% too small, and those of square-planar gold(III) up to 1.9 mm/s off, most of all where the measured one is near zero.", "At C1, C2, C3, C4, C5, C6, C7, C8, C9, C10, C11, C12, H1, H2, H3, H4, H5, H6, H7, H8, H9, H10, H11, H12, H13, H14, H15, H16, S1, S2, S3, S4, S5, S6, S7 and S8, a coarser mesh of k-points may change the gradient by up to a quarter, or by 0.04 × 10²¹ V/m² where it is small.", "Where the asymmetry is near 1, Vzz's sign and axis say little.", "The remaining notes are on the crystal's structure and ground state.", "Its volume ends 6% smaller than in the measured structure from which it began. The calculation leaves out thermal and zero-point expansion.", "The ground state's Fermi level lies about 0.7 eV above a gap of about 0.7 eV, with 3 electrons between them for every 37 atoms, and about 0.4 eV below a gap of about 0.4 eV, with 1 hole between them for every 37 atoms."]}, "run_times": {"this_property": ["r²SCAN+rVV10 single point with electric field gradients (37 atoms, 240 k-points): 5.1 min on 4 vCPUs (Intel Xeon).", "r²SCAN+rVV10 single point with electric field gradients on a coarser k-mesh as a check (37 atoms, 120 k-points): 3.2 min on 4 vCPUs (Intel Xeon).", "r²SCAN+rVV10 single point (37 atoms, 240 k-points): 91 s on 16 vCPUs (AMD EPYC).", "Together these used 57 vCPU-minutes."]}}